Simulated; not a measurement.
{"formula": "ErPt2Si", "space_group": "Pnma", "property": "orbital make-up of the electronic states", "method": {"name": "r²SCAN, with Löwdin's projections of the states", "program": "our DFT code", "known_error": "In our tests on 61 crystals, our DFT code and VASP agreed within 0.05 eV on a centre and 1 point on a share nine times in ten, but another choice of orbitals often changes a share by 10 to 60% of itself, and typically moves a centre by 0.1 eV, or by 0.3 for an early metal's d and 0.7 for a metal's p."}, "notes": ["Our DFT code projects the states on free atoms' orbitals, made orthogonal by Löwdin's method, and our own script averages over energy, so counts and shares are approximate.", "A shell's centre is the mean energy of the middle 80% of its filled states, over all its element's atoms, and its marks are the means around their 10% and 90% points. Its count includes its share of the bonds, so a formally empty shell has one too.", "Energies are from the Fermi level, and states are counted down to −12 eV, or −17 for Er 5d and Si 3p. A shell may have gaps between its marks, so its centre is a mean and needn't be a level. Weight in a distant band can pull a mark far out, and the centre too.", "Densities of states are of both spins, and are converged to about 5%, except beside narrow peaks and in dips. Those at the Fermi level are averaged over about 0.1 eV, so beside a steep edge they take in its tail.", "The rest of the states lies in shells that aren't named, such as most elements' outer s, or in no orbital, as between the atoms. Most metals' empty p shells aren't projected on, so their neighbours' counts and shares take in part of that weight.", "The d shell of Er is wide enough to take in part of the neighbours' states, so its weight in the filled states and at the Fermi level can be too high.", "These states are calculated without spin–orbit coupling, which would split Pt 5d.", "The remaining notes are on the crystal's structure and ground state.", "Er is calculated as trivalent, with its 4f electrons held in the core, so their moment and levels are left out. Its PAW file is pslibrary's, regenerated with an added f projector that was set by agreement with VASP.", "The ground state's values with spin–orbit coupling are our DFT code's without it, plus the changes that VASP finds in r²SCAN, since our DFT code can't add it with our PAW files that hold 4f electrons in the core."], "values": {"filled_shells": {"Er 5d": {"electrons_per_atom": 2.1, "centre_eV": -3.38, "lower_mark_eV": -7.6, "upper_mark_eV": -0.5}, "Pt 5d": {"electrons_per_atom": 9.0, "centre_eV": -3.98, "lower_mark_eV": -6.1, "upper_mark_eV": -2.0}, "Si 3p": {"electrons_per_atom": 2.9, "centre_eV": -4.53, "lower_mark_eV": -7.2, "upper_mark_eV": -1.0}}, "states_at_the_fermi_level_per_eV_per_atom": 0.35, "mean_states_per_eV_per_atom_in_ranges_from_the_fermi_level": {"−1.5 to 0 eV": 0.39, "−0.3 to 0 eV": 0.31, "0 to 0.3 eV": 0.37, "0 to 1.5 eV": 0.34}, "shares_at_the_fermi_level_percent": {"Er 5d": 32, "Pt 5d": 23, "Si 3p": 19, "the rest": 26}, "states_at_the_fermi_level_per_eV_per_atom_of_its_element": {"Er 5d": 0.45, "Pt 5d": 0.16, "Si 3p": 0.26}}, "structure": {"cell": {"a": 7.228, "b": 6.917, "c": 5.472}, "sites": [["Er", "4c", 0.026, 0.25, 0.1374], ["Pt", "8d", 0.1822, 0.0505, 0.5906], ["Si", "4c", 0.3797, 0.25, 0.8637]], "relaxed_in": "r²SCAN", "starting_structure": "a calculated one from the Open Quantum Materials Database"}, "ground_state": {"method": "r²SCAN", "program": "our DFT code", "energy_above_hull_meV_per_atom": 0, "magnetic_order_without_4f_moments": "none"}, "notes_on_the_results": {"notes": ["Within 1.5 eV of the Fermi level the density of states, per eV and atom and averaged over about 0.1 eV, is highest (0.55) at the lower end of that range. Within 1.5 eV of the Fermi level it is lowest (0.26) at +0.90 eV."]}, "run_times": {"this_property": ["Our DFT code, r²SCAN single point with density of states (16 atoms, 175 k-points, 1,080-point k-mesh for the density of states): 51 s on 16 vCPUs (AMD EPYC)."]}}